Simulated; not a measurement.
{"formula": "RbKGeSeS2", "space_group": "C2/m", "property": "effective masses", "method": {"name": "r²SCAN+rVV10 without spin–orbit coupling or phonons, as the bare bands' conductivity masses, averaged over each edge's carriers at 300 K", "program": "The DFT code and BoltzTraP2 26.3.1", "known_error": "In our tests against HSE06 with spin–orbit coupling, r²SCAN's mean masses were 8% off for the electrons of 12 semiconductors and 13% off for the holes of nine, which were mostly too light."}, "notes": ["A carrier's mass is the harmonic mean over directions.", "The distance to the next band is the least at one k-point, among the states within 0.1 eV of the edge.", "Coordinates of k are in the reciprocal axes of the conventional cell.", "The remaining notes are on the crystal's structure and ground state.", "The gap in r²SCAN+rVV10 is typically 20 to 30% too narrow, by our tests."], "structure": {"cell": {"a": 13.592, "b": 6.854, "c": 9.684, "beta": 126.88}, "sites": [["Rb", "4i", 0.1873, 0, 0.8074], ["K", "4i", 0.4126, 0, 0.641], ["Ge", "4i", 0.1217, 0, 0.1884], ["Se", "4i", 0.3098, 0, 0.2391], ["S", "4g", 0, 0.2459, 0], ["S", "4i", 0.1195, 0, 0.409]], "relaxed_in": "r²SCAN+rVV10", "starting_structure": "a calculated one from the Open Quantum Materials Database"}, "values": {"electron_mass_mₑ": 1.0, "electron_masses_by_direction_mₑ": {"along b": 0.8, "at 19° from [101]": 0.82, "at 5° from [10−1]": 2.5}, "electron_density_of_states_mass_mₑ": 1.1, "effective_density_of_conduction_states_at_300_K_per_cm3": 3e+19, "conduction_bottom_at": "zone-boundary point k = (1, 0, −0.5)", "distance_to_the_next_conduction_band_eV": 0.8, "hole_mass_mₑ": 2.0, "hole_masses_by_direction_mₑ": {"along b": 1.1, "at 15° from the normal to the ab plane": 2.1, "at 15° from a": 6.8}, "hole_density_of_states_mass_mₑ": 2.4, "effective_density_of_valence_states_at_300_K_per_cm3": 9.2e+19, "valence_top_at": "Γ", "distance_to_the_next_valence_band_eV": 0.09}, "ground_state": {"method": "r²SCAN+rVV10", "program": "dft", "energy_above_hull_meV_per_atom": 5, "magnetic_order": "none"}, "run_times": {"this_property": ["r²SCAN+rVV10 single point with band energies, 5 runs (12 atoms, 36 k-points): from 8 s (bands at 46 k-points) to 37 s (bands at 320 k-points) on 16 vCPUs (Intel Xeon), summing to 97 s.", "BoltzTraP2, band interpolation and Boltzmann transport (12 atoms, 6 bands, 559 irreducible k-points): 4 s on 4 vCPUs (AMD EPYC).", "Together these used 26 vCPU-minutes."]}}